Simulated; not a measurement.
{"formula": "BaCoSiO4", "space_group": "P6_3", "property": "spontaneous polarisation and its reversal", "method": {"name": "r²SCAN+U (U = 2.3 eV on Co), with a search for a non-polar structure from which the Berry phase could be followed, at 0 K", "program": "The DFT code, with our own scripts for that search", "known_error": "The error of these figures isn't known, since our tests against measurement counted no such run."}, "notes": ["References were sought only in the crystal's primitive cell. An antipolar order that needs a larger cell wasn't tried, and could lie far lower, even below the crystal.", "The remaining notes are on the crystal's structure and ground state.", "In our tests on oxides, the gap in r²SCAN with a U missed measured ones by 0.5 eV on average, and was about as often too wide as too narrow.", "r²SCAN+U can choose the wrong magnetic order, or give one to a crystal that really has none."], "caution": "Some of these results are doubtful; see the notes after them.", "structure": {"cell": {"a": 9.136, "c": 8.683}, "sites": [["Ba", "2a", 0, 0, 0], ["Ba", "2b", "1/3", "2/3", 0.0322], ["Ba", "2b", "1/3", "2/3", 0.538], ["Co", "6c", 0.0132, 0.3279, 0.2219], ["Si", "6c", 0.013, 0.3414, 0.8245], ["O", "6c", 0.0729, 0.3468, 1.0028], ["O", "6c", 0.0852, 0.2367, 0.7289], ["O", "6c", 0.0951, 0.5371, 0.7673], ["O", "6c", 0.1929, 0.7592, 0.3119]], "relaxed_in": "r²SCAN+U (U = 2.3 eV on Co)", "starting_structure": "a calculated one from the Materials Project"}, "values": {"spontaneous_polarisation_μC_per_cm2": null, "switching_barrier_upper_bound_meV_per_atom": null, "polar_well_depth_upper_bound_meV_per_atom": null, "ideal_switching_field_upper_bound_MV_per_cm": null}, "ground_state": {"method": "r²SCAN+U", "program": "dft", "energy_above_hull_meV_per_atom": 17, "magnetic_order": "antiferromagnetic", "kind_of_order_is_decided_in_this_method": false}, "notes_on_the_results": {"notes": ["No polarisation or barrier is given. The reference is a non-polar structure halfway to the reversed crystal, but a point on the way to it couldn't be calculated. Each atom is taken straight to a nearby place of its kind in the reversed copy, so routes on which a group turns far, and most on which layers slide, aren't tried.", "Relaxed with its symmetry held, the reference has space group P6_3/m, and came out 107 meV per atom above the crystal.", "With its own axes and origin, it has a = 9.103 Å and c = 8.987 Å, with Ba at 2b (0, 0, 0), Ba at 4f (1/3, 2/3, 0.0099), Co at 6h (0.0118, 0.3083, 0.25), Si at 6h (0.0288, 0.684, 0.25), O at 6h (0.0922, 0.5465, 0.25), O at 6h (0.4108, 0.2331, 0.25) and O at 12i (0.1219, 0.8126, 0.1091).", "This reference did relax, but we give no depth for the polar well where a calculation on its route failed or is in doubt.", "With a U this crystal's electrons have several states, which weren't searched again in the reference. That could therefore lie lower, so its energy, the well's depth and the field aren't given as values. Where a reference slides back into the crystal, it is relaxed again from a symmetric filling of the orbitals, which can leave it tens of meV per atom too high.", "The remaining notes are on the crystal's structure and ground state.", "The magnetic order is undecided, since the lowest states are too close to rank with confidence."]}, "run_times": {"this_property": ["r²SCAN+U relaxation (42 atoms, 3×3×3 k-mesh, spin-polarised, 8 steps): 2.8 min on 16 vCPUs (AMD EPYC).", "r²SCAN+U single point (42 atoms, 64 k-points, spin-polarised): 3.6 min on 16 vCPUs (Intel Xeon).", "r²SCAN+U single point with band energies, 2 runs (42 atoms, 64 k-points, spin-polarised): 2.8 min (bands at 37 k-points) and 3.5 min (bands at 94 k-points) on 16 vCPUs (AMD EPYC).", "r²SCAN+U single point with Berry-phase polarisation, with its SCF unconverged, 3 runs (42 atoms, 3×3×3 k-mesh, spin-polarised): 4.7 to 9.8 min each on 16 vCPUs, summing to 21 min.", "Together these used 9.1 vCPU-hours."]}}